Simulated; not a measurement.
{"formula": "TlCuZrS3", "space_group": "Cmcm", "property": "Seebeck coefficient against doping and temperature", "of": {"carriers": "electrons"}, "method": {"name": "Boltzmann equation at a constant relaxation time, on r²SCAN's bands with spin–orbit coupling", "program": "The DFT code and BoltzTraP2 26.3.1", "known_error": "In our tests on 18 doped crystals with gaps under 1 eV in r²SCAN, it missed 76 measured coefficients by 24 μV/K in the median, and nine in ten by under 100. Our checks add no k-points between the lines that a note describes, so a value can occasionally be off by several times what they show, above all where many bands cross near an edge, as in a supercell."}, "notes": ["Each mass is that of one parabolic band with as many electrons and the same conductivity or Seebeck coefficient. Those are of the electrons alone, and count the undoped crystal's own among them.", "While one sign of carrier conducts, the coefficient depends on how the relaxation time changes with energy, and not on its length. The second set of values has scattering in proportion to the density of states, which in doped crystals missed measurements by more, nearly always falling short, and sometimes had the wrong sign.", "The highest power factor is sought among the dopings of 10¹⁷ to 10²¹ per cm³ that give the coefficient the carriers' own sign, and leave the Fermi level within 0.5 eV of the gap.", "Doping only moves the Fermi level in the static crystal's bands, which is crude at 10²¹ per cm³. Phonon drag and polarons are left out, and whether the crystal can be so doped or so heated isn't calculated.", "The remaining notes are on the crystal's structure and ground state.", "r²SCAN puts Cu's and Ag's filled d levels too high, so such a compound's gap is typically 0.6 to 1.1 eV too narrow, and can close."], "caution": "Some of these results are doubtful; see the notes after them.", "structure": {"cell": {"a": 3.732, "b": 14.228, "c": 9.809}, "sites": [["Tl", "4c", 0, 0.2567, 0.25], ["Cu", "4c", 0, 0.5375, 0.25], ["Zr", "4a", 0, 0, 0], ["S", "4c", 0, 0.9394, 0.25], ["S", "8f", 0, 0.3787, 0.5519]], "relaxed_in": "r²SCAN", "starting_structure": "a calculated one from the Materials Project"}, "values": {"net_doping_per_cm3": [1e+18, 1e+19, 1e+20, 1e+21], "seebeck_coefficient_microvolt_per_K": {"300 K": [-572, -377, -206, -62], "600 K": [-678, -483, -288, -107], "900 K": [-278, -512, -331, -141]}, "seebeck_coefficient_with_scattering_by_density_of_states_microvolt_per_K": {"300 K": [-463, -270, -113, -58], "600 K": [-600, -406, -223, -87], "900 K": [-76, -447, -281, -109]}, "seebeck_coefficient_by_axis_microvolt_per_K": {"a": {"300 K": [-585, -390, -216, -65], "600 K": [-687, -490, -295, -109], "900 K": [-362, -520, -334, -142]}, "b": {"300 K": [-510, -315, -143, -25], "600 K": [-617, -419, -229, -77], "900 K": [-389, -484, -300, -152]}, "c": {"300 K": [-514, -319, -147, -8], "600 K": [-605, -416, -223, -62], "900 K": [320, -392, -281, -122]}}, "conductivity_over_relaxation_time_1e18_per_ohm_m_s": {"300 K": [0.033, 0.33, 3.2, 29], "600 K": [0.03, 0.3, 3.0, 27], "900 K": [0.065, 0.28, 2.7, 25]}, "conductivity_over_relaxation_time_by_axis_1e18_per_ohm_m_s": {"a": {"300 K": [0.083, 0.83, 8.3, 81], "600 K": [0.081, 0.81, 8.1, 77], "900 K": [0.17, 0.78, 7.6, 70]}, "b": {"300 K": [0.0062, 0.06, 0.47, 1.9], "600 K": [0.0033, 0.033, 0.29, 1.6], "900 K": [0.0047, 0.024, 0.22, 1.6]}, "c": {"300 K": [0.012, 0.11, 0.89, 3.2], "600 K": [0.0062, 0.061, 0.55, 2.8], "900 K": [0.024, 0.045, 0.4, 2.6]}}, "undoped_seebeck_coefficient_microvolt_per_K": {"600 K": 11, "900 K": -20}, "undoped_seebeck_coefficient_with_scattering_by_density_of_states_microvolt_per_K": {"600 K": 233, "900 K": 170}, "undoped_seebeck_coefficient_by_axis_microvolt_per_K": {"a": {"600 K": -105, "900 K": -128}, "b": {"600 K": -692, "900 K": -169}, "c": {"600 K": 592, "900 K": 483}}, "undoped_conductivity_over_relaxation_time_1e18_per_ohm_m_s": {"600 K": 0.002, "900 K": 0.059}, "undoped_conductivity_over_relaxation_time_by_axis_1e18_per_ohm_m_s": {"a": {"600 K": 0.0047, "900 K": 0.14}, "b": {"600 K": 0.00011, "900 K": 0.0037}, "c": {"600 K": 0.0011, "900 K": 0.032}}, "undoped_carriers_of_each_sign_per_cm3": {"600 K": 3.1e+16, "900 K": 1.1e+18}, "fermi_level_above_the_conduction_band_bottom_eV": {"300 K": [-0.09, -0.03, 0.04, 0.17], "600 K": [-0.26, -0.14, -0.02, 0.16], "900 K": [-0.41, -0.27, -0.09, 0.13]}, "conductivity_mass_in_electron_masses": {"300 K": [0.84, 0.85, 0.87, 0.98], "600 K": [0.93, 0.93, 0.95, 1.0], "900 K": [1.0, 1.0, 1.0, 1.1]}, "seebeck_mass_in_electron_masses": {"300 K": [1.8, 1.9, 2.2, 2.1], "600 K": [2.1, 2.1, 2.2, 1.9], "900 K": [2.0, 2.0, 2.0, 1.9]}, "highest_power_factor_over_relaxation_time_1e10_W_per_m_K2_s": {"300 K": 18, "600 K": 36, "900 K": 51}, "doping_at_that_power_factor_per_cm3": {"300 K": 3e+20, "600 K": 5e+20, "900 K": 7e+20}, "seebeck_coefficient_at_that_power_factor_microvolt_per_K": {"300 K": -132, "600 K": -165, "900 K": -171}, "gap_of_these_bands_eV": 0.88}, "ground_state": {"method": "r²SCAN", "program": "dft", "energy_above_hull_meV_per_atom": 0, "magnetic_order": "none"}, "notes_on_the_results": {"notes": ["The undoped crystal's own electrons and holes change the coefficient by 10 μV/K or more up to 10¹⁹ per cm³ at 900 K, and the second set's often at heavier doping and lower temperature too. Those values hang on the gap, and on giving electrons and holes the same relaxation time. r²SCAN usually makes a gap too narrow.", "The bands have a gap of 0.88 eV, against a gap of 0.89 eV without spin–orbit coupling.", "Within 0.3 eV of their bottom, the conduction bands have minima at Γ (one valley) and at the zone-boundary point k = (0, 1, 0.5) (one valley, 0.10 eV higher). Here k is in the reciprocal axes of the conventional cell. Valleys with a barrier of under 15 meV between them count as one. Where two bands cross, the interpolation can make the crossing look like a valley.", "The sums count the calculated bands' states within 1.2 eV of the band edges, with BoltzTraP2's limit on the Fermi function's argument (fd._FD_XMAX) set to 60. For the second set, our script finds the mean squared velocity at each energy in bins of 0.005 meV, on up to eight randomly shifted k-meshes.", "BoltzTraP2 interpolated the bands from 439 k-points that symmetry leaves distinct, and misses further points near the edges by about 1 meV. The crystal's lattice planes lie up to 9.8 Å apart, so each k-point near a band edge was put on a line of 12 across the zone, at right angles to those planes. As a check, the sums were repeated with lines of half as many, and with a Fourier series that is smoother from one line to the next, each time with other random shifts. That changes the given tables of Seebeck coefficients and conductivities by 5% or less, with a coefficient's size taken as at least 86 μV/K and at most 500.", "The undoped values hang on the gap, and the coefficient above all on the assumption that electrons and holes have the same relaxation time. At 900 K the two sets disagree even in its sign, so the bands alone don't settle it. At 600 K they hold only for a perfect crystal, since a real one's defects can outnumber so few carriers. At 300 K so few carriers cross the gap that they aren't given.", "The values without an axis are for grains of all orientations side by side. It can conduct under 5% as well along b and along c as it does at best, so the coefficient there is of little use, and a few carriers of the other sign can set it."]}, "run_times": {"this_property": ["r²SCAN+SOC single point with band energies, 3 runs (12 atoms, 80 k-points): from 16 s (bands at 34 k-points) to 49 s (bands at 79 k-points) on 16 vCPUs (Intel Xeon), summing to 1.8 min.", "r²SCAN+SOC single point with band energies (12 atoms, 80 k-points, bands at 192 k-points): 4.5 min on 16 vCPUs (Intel Xeon).", "BoltzTraP2, band interpolation and Boltzmann transport, 3 runs (12 atoms, 12 bands): from 11 s to 19 s (both of those: 439 irreducible k-points) on 4 vCPUs (AMD EPYC), summing to 41 s.", "BoltzTraP2, band interpolation and search for valleys (12 atoms, 12 bands, 253 irreducible k-points): 2 s on 4 vCPUs (AMD EPYC).", "Together these used 1.7 vCPU-hours."]}}